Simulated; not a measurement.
{"series": "The residual resistivity of Ir (fcc) with Cu on sites of Ir", "what_changes": "their number", "about": "These values are gathered from the members' own records, and the series may have further members that aren't given here. A pair of members is compared in the methods that have both. The methods disagree on it if two put it in opposite orders, each by more than any stated margin, and it's otherwise too close to tell if one is within that margin. Signs are counted likewise. A percentage is null where the mean size is within the margin. Agreement between methods doesn't show that they're right.", "quantities": [{"quantity": "the residual resistivity, in µΩ·cm", "methods_and_checks": ["The Kubo–Greenwood formula on plane-wave DFT in VASP, with our own extrapolation from an added scattering rate η to none, in three random supercells of about 200 sites, with their atoms at rest after relaxations by a learned potential and then PBEsol. The cells' scatter leaves a value unsure by several per cent or more, in all the methods alike, so close members' order is unsure. We didn't calculate whether a crystal would hold so much disorder. We compared about 680 of our results with about 3 defects for each 100 sites, in PBEsol, with the dilute limit by another method and program, which they needn't match exactly. In hosts with ample carriers, about 530 defects with no spin gave a median of 0.99 times that limit, with four fifths between 0.78 and 1.22 times, and all between 0.3 and 2.5. Another 70 weak scatterers, whose limit is under 5 µΩ·cm, gave 0.8 to 2.3 times, and 34 that were run with spin 0.2 to 1.9. In semimetals and other hosts with few carriers, 46 gave 0.1 to 3.3 times. That leaves out the cases that we call unresolved and ten whose guests lay in another place, and no larger amount was compared. The functionals share these errors, so their spread is no bound on them. This method narrowly passed its lab check on crystals. r²SCAN (or PBEsol, for three with moments) was off by a factor of 1.32 on average, where our limit for passing is 1.35, against the measured residual resistivities of 21 crystals with 2 to 26% of vacancies or solutes. It gave 0.6 to 1.3 times the measured value, but 3.5 times for one nitride whose perfect crystal is unstable. It put in the right order all ten pairs that differ only in amount, and whose measured values differ by over 20%. None had interstitials or exchanged atoms, and none was of NiAl, TiN, Ru, Mo, Rh or Ir."], "members": [{"member": "2.9 for each 100 of all its sites", "r²SCAN": 10.3, "PBEsol": 10.2, "LDA": 10.1}, {"member": "5.8 for each 100 of all its sites", "r²SCAN": 21.3, "PBEsol": 20.6, "LDA": 20.5}, {"member": "12.0 for each 100 of all its sites", "r²SCAN": 40.8, "PBEsol": 39.6, "LDA": 39.3}], "agreement": {"margin": 2.0, "all methods": {"on_each_member's_sign": {"agree": 3, "disagree": 0}, "on_each_pair's_order": {"agree": 3, "disagree": 0}}, "PBEsol against r²SCAN": {"on_each_member's_sign": {"agree": 3, "disagree": 0}, "on_each_pair's_order": {"agree": 3, "disagree": 0}, "mean_difference": -0.667, "mean_absolute_difference_as_percent_of_the_mean_size": 2.8, "mean_absolute_difference_in_changes_between_members_as_percent_of_their_mean_size": 3.6}, "LDA against r²SCAN": {"on_each_member's_sign": {"agree": 3, "disagree": 0}, "on_each_pair's_order": {"agree": 3, "disagree": 0}, "mean_difference": -0.833, "mean_absolute_difference_as_percent_of_the_mean_size": 3.5, "mean_absolute_difference_in_changes_between_members_as_percent_of_their_mean_size": 4.3}}}]}